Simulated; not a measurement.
{"formula": "ScMg2CBi", "space_group": "P4/mmm", "property": "electric field gradients and quadrupole couplings", "method": {"name": "r²SCAN", "program": "dft", "known_error": "In our tests on 74 crystals, 83 quadrupole couplings of various elements lay typically 10% from the measured ones, and within 25% four times in five, though small ones can be far off."}, "notes": ["The gradients are for atoms at rest. Vzz is the tensor's principal value of largest size. A coupling is the size of eQVzz/h, for the isotope's tabulated quadrupole moment Q (Stone, IAEA, INDC(NDS)-0833, 2021, and for Bi arXiv:2503.19488). The gradients are calculated with harder PAW data than usual, which can change the gradients at elements other than Bi by about a tenth.", "Spin–orbit coupling is left out, which can move the gradients at and beside Bi. In our tests it moved some heavy elements' by next to nothing, and Bi's in Bi₂Se₃ by over half."], "caution": "Some of these results are doubtful; see the notes after them.", "structure": {"cell": {"a": 4.448, "c": 4.622}, "sites": [["Sc", "1a", 0, 0, 0], ["Mg", "2e", 0, 0.5, 0.5], ["C", "1b", 0, 0, 0.5], ["Bi", "1c", 0.5, 0.5, 0]], "relaxed_in": "r²SCAN", "starting_structure": "a calculated one from the Alexandria database"}, "values": {"sites": {"Sc": {"Vzz_1e21_V_per_m2": -12.9, "asymmetry": 0.0, "isotope": "45Sc", "quadrupole_coupling_size_MHz": 68.6, "highest_NQR_line_MHz": 14.7}, "Mg": {"Vzz_1e21_V_per_m2": -4.8, "asymmetry": 0.16, "isotope": "25Mg", "quadrupole_coupling_size_MHz": 23.1, "highest_NQR_line_MHz": 6.89}, "C": {"Vzz_1e21_V_per_m2": -1.85, "asymmetry": 0.0}, "Bi": {"Vzz_1e21_V_per_m2": -7.05, "asymmetry": 0.0, "Vzz_axis": "along c", "isotope": "209Bi", "quadrupole_coupling_size_MHz": 71.9, "highest_NQR_line_MHz": 12.0}}}, "ground_state": {"method": "r²SCAN", "program": "dft", "energy_above_hull_meV_per_atom": 2, "magnetic_order": "none"}, "notes_on_the_results": {"notes": ["By Löwdin's projections, Bi's p orbital along the axis of Vzz holds 1.61 electrons, and the two across it 1.45 each on average. These counts move charge from anions to cations, so they compare only between sites with like neighbours, and to about 0.03 electron. In our tests an imbalance of under 0.2 electron followed the gradient poorly.", "At Sc, Mg and C, a coarser mesh of k-points may change the gradient by up to a quarter, or by 0.04 × 10²¹ V/m² where it is small."]}, "run_times": {"this_property": ["r²SCAN single point with electric field gradients, 2 runs (5 atoms, 800 eV cutoff): 28 s (2,016 k-points) and 51 s (4,056 k-points) on 4 vCPUs (AMD EPYC).", "r²SCAN single point (5 atoms, 896 k-points): 10 s on 4 vCPUs (AMD EPYC).", "Together these used 5.9 vCPU-minutes."]}}